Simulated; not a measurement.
{"formula": "Li2CaHfF8", "space_group": "I-4", "property": "Raman spectrum", "method": {"name": "harmonic modes at Γ, from force constants, Born charges and Raman tensors by perturbation theory in r²SCAN, with Placzek's formula for a powder's areas at 532 nm and 300 K, off resonance", "program": "The DFT code, with our own scripts for the modes, their symmetries and their areas", "known_error": "In our tests on 40 insulators, half of 110 measured Raman lines were met within 1.4%, and nine in ten within 7%; the line of largest area was the one that is measured strongest in 8 of 10 crystals (whose spectra we took from memory), and no efficiency was set against a measured one."}, "notes": ["Strongest means of largest area. Widths aren't calculated, and a narrow line may stand taller.", "Only a few kinds of bond are examined in naming a mode's motion, so it may also stretch others.", "Stability away from Γ wasn't calculated.", "The values leave out spin–orbit coupling.", "The remaining notes are on the crystal's structure and ground state.", "The gap of a halide in r²SCAN is typically 25 to 35% too narrow, by our tests."], "values": {"lines_allowed_by_symmetry": 24, "strongest_line_cm-1": 532, "strongest_line_percent_of_area": 40, "strongest_line_efficiency_1e-9_per_cm_per_sr": 13, "total_efficiency_1e-9_per_cm_per_sr": 34, "lines": [{"frequency_cm-1": 120, "symmetry": "E", "area_percent_of_strongest": "<1", "kinetic_energy_and_motion": "F 88%"}, {"frequency_cm-1": 158, "symmetry": "A", "area_percent_of_strongest": 2, "kinetic_energy_and_motion": "F 100%"}, {"frequency_cm-1": 174, "symmetry": "B", "area_percent_of_strongest": 6, "kinetic_energy_and_motion": "F 80%"}, {"frequency_cm-1": 181, "symmetry": "E", "area_percent_of_strongest": 8, "kinetic_energy_and_motion": "F 70%, Hf 21%"}, {"frequency_cm-1": 210, "symmetry": "B", "area_percent_of_strongest": 9, "kinetic_energy_and_motion": "F 33%, Li 33%, Ca 23%"}, {"frequency_cm-1": 211, "symmetry": "E", "area_percent_of_strongest": 9, "kinetic_energy_and_motion": "F 40%, Ca 40%"}, {"frequency_cm-1": 225, "symmetry": "A", "area_percent_of_strongest": 7, "kinetic_energy_and_motion": "F 100%"}, {"frequency_cm-1": 251, "symmetry": "B", "area_percent_of_strongest": "<1", "kinetic_energy_and_motion": "F 62%, Hf 26%"}, {"frequency_cm-1": 273, "symmetry": "B", "area_percent_of_strongest": 2, "kinetic_energy_and_motion": "F 46%, Ca 40%"}, {"frequency_cm-1": 292, "symmetry": "E", "area_percent_of_strongest": "<1", "kinetic_energy_and_motion": "F 72%, Ca 19%"}, {"frequency_cm-1": 313, "symmetry": "A", "area_percent_of_strongest": 24, "kinetic_energy_and_motion": "F 100%"}, {"frequency_cm-1": 344, "symmetry": "E", "area_percent_of_strongest": 8, "kinetic_energy_and_motion": "F 78%"}, {"frequency_cm-1": 349, "symmetry": "B", "area_percent_of_strongest": 6, "kinetic_energy_and_motion": "Li 51%, F 42%"}, {"frequency_cm-1": 363, "symmetry": "E", "area_percent_of_strongest": 6, "kinetic_energy_and_motion": "F 91%"}, {"frequency_cm-1": 367, "symmetry": "B", "area_percent_of_strongest": 7, "kinetic_energy_and_motion": "F 51%, Li 41%"}, {"frequency_cm-1": 377, "symmetry": "B", "area_percent_of_strongest": 18, "kinetic_energy_and_motion": "F 95%"}, {"frequency_cm-1": 378, "symmetry": "A", "area_percent_of_strongest": "<1", "kinetic_energy_and_motion": "F 100%"}, {"frequency_cm-1": 404, "symmetry": "A", "area_percent_of_strongest": 6, "kinetic_energy_and_motion": "F 100%"}, {"frequency_cm-1": 407, "symmetry": "E", "area_percent_of_strongest": 8, "kinetic_energy_and_motion": "F 59%, Li 32%"}, {"frequency_cm-1": 429, "symmetry": "B", "area_percent_of_strongest": 2, "kinetic_energy_and_motion": "F 96%"}, {"frequency_cm-1": 446, "symmetry": "B", "area_percent_of_strongest": 2, "kinetic_energy_and_motion": "F 55%, Li 43%; stretches Li–F"}, {"frequency_cm-1": 448, "symmetry": "E", "area_percent_of_strongest": 2, "kinetic_energy_and_motion": "Li 84%, F 15%; stretches Li–F"}, {"frequency_cm-1": 490, "symmetry": "E", "area_percent_of_strongest": 17, "kinetic_energy_and_motion": "Li 53%, F 47%; stretches Li–F"}, {"frequency_cm-1": 532, "symmetry": "A", "area_percent_of_strongest": 100, "kinetic_energy_and_motion": "F 100%"}], "optical_modes_by_where_symmetry_allows_them": {"Raman": "6A", "Raman and infrared": "9B + 9E"}, "mean_electronic_permittivity": 2.24}, "structure": {"cell": {"a": 5.089, "c": 10.495}, "sites": [["Li", "2a", 0, 0, 0], ["Li", "2c", 0, 0.5, 0.25], ["Ca", "2b", 0, 0, 0.5], ["Hf", "2d", 0, 0.5, 0.75], ["F", "8g", 0.1468, 0.2874, 0.9112], ["F", "8g", 0.1843, 0.7856, 0.3203]], "relaxed_in": "r²SCAN", "starting_structure": "a measured one from the Crystallography Open Database"}, "ground_state": {"method": "r²SCAN", "program": "dft", "energy_above_hull_meV_per_atom": 0, "magnetic_order": "none"}, "notes_on_the_results": {"notes": ["In the vibration at 532 cm⁻¹, with the largest move of an atom taken as 0.1 Å, the first-order changes of length include +0.05 to +0.07 Å for Li–F (1.88 to 1.89 Å long), −0.10 to −0.08 Å for Hf–F (2.08 to 2.14 Å long, and changing most at 2.08) and +0.02 to +0.03 Å for Ca–F (2.30 to 2.37 Å long).", "For the three strongest lines, the sites with at least 15% of the kinetic energy are: F2 (59%) and F1 (41%) in the A line at 532 cm⁻¹; F1 (66%) and F2 (34%) in the A line at 313 cm⁻¹; F1 (68%) and F2 (27%) in the B line at 377 cm⁻¹. An element's sites are numbered in the structure's order.", "Polar modes are given at their transverse frequencies, with only the Raman area that is scattered within about 15 cm⁻¹ of those. Their longitudinal and oblique waves scatter at other frequencies, up to 602 cm⁻¹, and are left out of the lines, the total and the shares."]}, "run_times": {"this_property": ["r²SCAN DFPT Γ-point phonons, permittivity and Born charges with their ground state (12 atoms, 75 k-points, further k-points of its own for the field's response): 18 s on 16 vCPUs (AMD EPYC).", "r²SCAN DFPT Raman tensors and χ⁽²⁾ with their ground state (12 atoms, 3×3×3 k-mesh, 4×4×4 k-mesh for the density and further k-points of its own for the field's response): 15 s on 16 vCPUs (AMD EPYC).", "Together these used 8.8 vCPU-minutes."]}}